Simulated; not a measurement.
{"formula": "Fe6IrPt5", "space_group": "Immm", "property": "Bader charges", "method": {"name": "r²SCAN, with Bader's analysis of the density", "program": "our DFT code", "known_error": "In our tests on over 100 crystals, our DFT code's and VASP's mean charges of an element differed by 0.01 e in the median, and by about 0.3 e at most, in perchlorates, where our DFT code's match a calculation with all the electrons."}, "notes": ["A Bader charge is not an oxidation state: in a salt it's usually smaller, and in an alloy it also counts how the atoms share the space.", "Our own script averages the atoms' charges, and gives any maximum of the density on a bond between two like atoms of a non-metal or metalloid to those atoms.", "Electrons between the atoms, as in an electride, count as an atom's unless the density has a maximum there.", "The values leave out spin–orbit coupling.", "The remaining notes are on the crystal's structure and ground state.", "r²SCAN puts the magnetic metals Cr, Fe and Co too low in energy beside many of their compounds, so one that has been made can seem unstable, most of all where that element is among its competing phases.", "r²SCAN can give a metal moments that are too large, or that the real one lacks, and can choose the wrong order."], "structure": {"cell": {"a": 3.927, "b": 7.166, "c": 11.784}, "sites": [["Fe", "4g", 0, 0.2451, 0], ["Fe", "8l", 0, 0.2524, 0.3346], ["Ir", "2b", 0, 0.5, 0.5], ["Pt", "2c", 0.5, 0.5, 0], ["Pt", "4i", 0, 0, 0.167], ["Pt", "4j", 0.5, 0, 0.3339]], "relaxed_in": "r²SCAN", "starting_structure": "a calculated one from the Alexandria database"}, "values": {"mean_charges_e": {"Fe": 0.82, "Ir": -0.76, "Pt": -0.83}, "mean_basin_volumes_Å3": {"Fe": 9.8, "Ir": 17.6, "Pt": 17.9}}, "ground_state": {"method": "r²SCAN", "program": "our DFT code", "energy_above_hull_meV_per_atom": 13, "magnetic_order": "antiferromagnetic"}, "run_times": {"this_property": ["Our DFT code, r²SCAN single point with Bader charges (12 atoms, 640 k-points, spin-polarised): 74 s on 16 vCPUs (AMD EPYC)."]}}